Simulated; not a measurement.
{"material": "amorphous SiO₂/largely crystalline HfO₂ with an oxide layer of 50% Mg and 50% U", "family": "dipole layers between amorphous silica and largely crystalline hafnia", "design": {"dopant": "U", "codopant": "Mg", "share": 50}, "added_cations_1e14_per_cm2": {"Mg": 3.63, "U": 3.63}, "method": "Learned potentials made this structure. NEP89 quenched the two films, and PET-MAD relaxed them, and then, with every mass set to 25 u, melted the middle of the stack at 5000 K, held it at 3200 K for 4.5 ps, cooled it to 1400 K in 9 ps and then to 100 K, and relaxed it. r²SCAN at 500 eV (PAW, Γ point, dipole correction) then relaxed it for up to 12 steps, towards 0.12 eV/Å. Atoms tagged 0 stayed where the potentials put them, and those tagged 2 moved as one body. The undoped stacks' and crystalline oxides' values were calculated beforehand in the DFT code, with the same PAW files. A threshold shift is the vacuum step of a blank, which is the same stack with a layer of HfO₂, less this stack's.", "check_against_measurements": "This method missed its check: for six elements, differences between mean shifts were 0.32 V off, where 0.25 was allowed and predicting no change gives 0.44. That supports a large change's direction, and not its size. The other quantities are unchecked. No measured shift was compared for U.", "limits": "There is no silicon channel, gate metal or fixed charge, and the layer was put at the interface by hand. The potentials have no explicit long-range electrostatics. PET-MAD's energies favour large dipoles more than r²SCAN's do, so it probably exaggerates differences between layers. The slab's free faces can set its gap. The melt's height is fixed by an assumed volume for each oxide, which the added thickness mostly repeats.", "note": "This is one small glass. Its step scatters from glass to glass by 0.6 to 1.2 V, depending on the layer, so only the mean of many is a prediction. A state's shares are as the DFT code divides it among the atoms, and another division would give other shares.", "zero_of_the_shifts": "The blank only adds HfO₂ to HfO₂, which should shift nothing, yet its vacuum step lies 0.26 ± 0.05 V from that of the stack with no layer, for an unknown cause. So the zero of these shifts is unsure by about that much, and those from the blank were mostly more negative than the measured ones.", "threshold_shift_of_all_cells_V": {"mean": -0.366, "standard_error": 0.068, "cells": 126, "mean_from_the_stack_with_no_layer": -0.092}, "r2SCAN": {"vacuum_step_hafnia_less_silica_eV": -1.479, "slab_gap_eV": 1.498, "highest_filled_state_shares": {"O": 0.96, "Si": 0.0, "Hf": 0.04, "Mg": 0.0, "U": 0.0}, "lowest_empty_state_shares": {"O": 0.11, "Si": 0.0, "Hf": 0.0, "Mg": 0.0, "U": 0.88}, "threshold_shift_V": 0.25, "largest_force_left_eV_per_angstrom": 0.427, "dopants": {"Mg": {"effective_coordination_number": 4.1, "oxygen_bond_angstrom": 2.018, "share_of_its_oxygens_on_Si": 0.31, "share_of_its_oxygens_on_Hf": 0.56}, "U": {"effective_coordination_number": 4.47, "oxygen_bond_angstrom": 2.027, "share_of_its_oxygens_on_Si": 0.06, "share_of_its_oxygens_on_Hf": 0.72}}, "Si_O_Si_bridges": 43, "oxygens_on_one_Si": 10, "O_O_bonds": 0}, "structure_from_the_learned_potentials": {"cell_angstrom": [10.5, 10.5, 29.0], "elements": "O Si O O Si Si O O O O O Si O Si O Si O O Si O O O O Si Si O Si O Si O Si O O O Si Si O O Si O O O Si O Si O Si Si Si O O O Si Si O O O Si O O O O O O O Si O O O O O O O O O Hf Hf O O O O O O O O Hf O O O O O O O Hf O O O O O O Hf Hf O O O O Hf O Hf Hf O O O Hf Hf O O O O Hf O O O Hf O Hf O O O Hf Hf Hf O Hf O Hf O Hf Hf Hf Hf O O Hf Mg O O O U Mg O O O O O U U O O O O O U Mg O O O Mg", "tags": "100000110010011000101101101111001010101110010001001100001110001000001010212211122222122112221212211112211111122111121221112122222222221111221111111111111111111111111111", "positions_angstrom": [[8.338, 9.386, 9.597], [5.124, 1.172, 6.177], [5.323, 3.706, 8.515], [8.865, 1.651, 5.88], [7.66, 2.62, 6.398], [10.136, 1.412, 6.85], [8.898, 0.582, 12.296], [3.772, 0.428, 10.361], [8.237, 4.099, 6.146], [4.528, 6.225, 8.521], [5.642, 6.796, 13.553], [8.641, 9.618, 8.007], [7.549, 8.554, 5.155], [1.33, 2.4, 13.112], [2.338, 3.172, 12.079], [0.167, 6.698, 8.541], [8.772, 8.165, 7.304], [3.753, 8.69, 8.982], [2.86, 9.986, 9.398], [9.89, 0.076, 7.728], [7.856, 3.032, 12.627], [4.884, 1.36, 12.611], [0.75, 8.021, 7.744], [7.198, 7.064, 13.128], [1.168, 8.025, 11.066], [2.434, 0.303, 8.04], [7.107, 8.84, 10.541], [7.553, 7.987, 11.844], [1.977, 3.473, 10.525], [3.216, 4.218, 9.835], [5.025, 7.752, 8.565], [9.002, 6.321, 5.336], [5.989, 1.902, 10.267], [10.246, 2.674, 7.878], [9.008, 2.126, 11.881], [6.013, 2.256, 8.712], [0.219, 8.526, 12.317], [3.163, 4.462, 7.117], [10.463, 2.762, 9.486], [0.494, 4.164, 10.182], [6.176, 10.028, 11.06], [3.552, 1.296, 5.796], [1.809, 5.321, 6.815], [1.379, 3.044, 14.56], [9.44, 5.14, 6.364], [1.423, 5.681, 8.368], [2.34, 0.419, 6.431], [8.125, 4.271, 13.707], [8.935, 7.883, 5.696], [7.305, 10.165, 7.282], [1.6, 9.395, 10.231], [6.919, 3.967, 14.755], [4.047, 4.688, 8.509], [1.264, 8.144, 6.195], [5.156, 1.198, 7.814], [0.493, 4.634, 6.095], [6.215, 7.837, 9.638], [5.151, 0.781, 11.141], [9.124, 2.269, 10.268], [9.471, 5.82, 7.842], [0.996, 1.225, 6.025], [10.416, 8.448, 5.292], [2.439, 7.258, 11.647], [2.024, 6.709, 5.949], [6.22, 2.295, 5.686], [6.49, 9.203, 6.234], [7.465, 2.416, 8.003], [5.609, 8.139, 7.089], [0.116, 7.178, 10.079], [2.268, 9.375, 5.908], [1.405, 2.04, 9.873], [5.518, 10.246, 5.499], [4.34, 5.039, 23.795], [0.106, 5.27, 20.164], [6.824, 10.288, 22.028], [8.299, 3.289, 23.414], [7.017, 10.132, 19.578], [2.082, 3.539, 17.032], [10.09, 4.127, 17.378], [1.574, 3.285, 22.029], [4.342, 8.537, 23.792], [6.821, 3.29, 22.032], [9.547, 3.297, 21.827], [4.342, 1.538, 23.792], [8.344, 9.109, 17.185], [5.709, 5.039, 22.322], [4.3, 10.29, 21.835], [2.604, 5.458, 15.336], [5.764, 4.82, 20.11], [1.574, 6.785, 22.031], [1.9, 1.533, 23.842], [9.594, 1.54, 23.781], [6.508, 7.012, 18.648], [0.461, 5.036, 22.314], [9.734, 7.289, 18.133], [7.154, 8.54, 23.843], [1.899, 5.033, 23.844], [1.004, 2.607, 19.236], [5.387, 9.021, 15.733], [6.063, 1.393, 20.211], [0.761, 4.512, 15.662], [0.464, 8.534, 22.311], [4.296, 6.791, 21.836], [8.906, 0.567, 19.263], [3.226, 5.432, 19.403], [0.21, 6.544, 15.309], [4.046, 4.132, 16.435], [3.373, 8.076, 18.558], [7.656, 0.294, 16.116], [0.464, 1.535, 22.311], [7.155, 1.538, 23.842], [5.344, 8.799, 20.178], [1.519, 6.123, 17.592], [10.114, 9.344, 18.741], [5.923, 3.08, 19.108], [1.9, 8.536, 23.842], [9.354, 4.239, 14.772], [6.823, 6.788, 22.032], [1.577, 10.286, 22.026], [3.163, 9.357, 20.117], [9.345, 9.874, 15.004], [7.992, 5.648, 12.897], [9.593, 5.041, 23.788], [1.36, 4.565, 18.927], [9.594, 8.537, 23.783], [8.3, 6.787, 23.416], [4.294, 3.294, 21.837], [9.547, 6.789, 21.827], [7.152, 5.038, 23.845], [3.045, 3.284, 23.421], [8.301, 10.287, 23.412], [5.712, 1.538, 22.32], [9.55, 10.289, 21.827], [3.047, 10.284, 23.418], [7.922, 3.26, 18.643], [2.389, 1.556, 17.774], [0.503, 0.628, 17.735], [10.277, 10.113, 13.295], [3.046, 6.784, 23.421], [5.712, 8.539, 22.32], [9.678, 2.145, 18.343], [4.11, 2.767, 18.16], [0.802, 8.652, 16.83], [7.938, 4.093, 16.626], [3.813, 7.426, 12.951], [6.0, 4.104, 17.256], [7.83, 6.103, 16.465], [4.566, 9.298, 13.113], [2.372, 7.354, 16.382], [9.087, 6.723, 19.911], [3.299, 0.539, 16.19], [10.351, 2.737, 12.524], [4.336, 3.009, 14.991], [8.645, 1.974, 16.502], [1.056, 8.852, 20.054], [9.274, 7.668, 16.153], [4.831, 6.519, 19.109], [1.423, 0.777, 13.27], [4.5, 6.289, 16.811], [8.474, 8.681, 19.851], [3.092, 0.481, 19.243], [6.326, 0.889, 14.825], [4.343, 10.333, 14.643], [5.817, 2.548, 13.847], [2.904, 8.284, 14.782], [6.567, 0.351, 17.802], [7.799, 7.748, 14.494], [6.03, 7.124, 15.638]]}, "structure_after_r2SCAN": {"cell_angstrom": [10.5, 10.5, 29.0], "elements": "O Si O O Si Si O O O O O Si O Si O Si O O Si O O O O Si Si O Si O Si O Si O O O Si Si O O Si O O O Si O Si O Si Si Si O O O Si Si O O O Si O O O O O O O Si O O O O O O O O O Hf Hf O O O O O O O O Hf O O O O O O O Hf O O O O O O Hf Hf O O O O Hf O Hf Hf O O O Hf Hf O O O O Hf O O O Hf O Hf O O O Hf Hf Hf O Hf O Hf O Hf Hf Hf Hf O O Hf Mg O O O U Mg O O O O O U U O O O O O U Mg O O O Mg", "tags": "100000110010011000101101101111001010101110010001001100001110001000001010212211122222122112221212211112211111122111121221112122222222221111221111111111111111111111111111", "positions_angstrom": [[8.349, 9.4, 9.596], [5.124, 1.172, 6.177], [5.323, 3.706, 8.515], [8.865, 1.651, 5.88], [7.66, 2.62, 6.398], [10.136, 1.412, 6.85], [8.672, 0.409, 12.231], [3.743, 0.449, 10.332], [8.237, 4.099, 6.146], [4.528, 6.225, 8.521], [5.594, 6.792, 13.482], [8.641, 9.618, 8.007], [7.549, 8.554, 5.155], [1.539, 2.196, 13.117], [2.347, 3.129, 12.061], [0.167, 6.698, 8.541], [8.772, 8.165, 7.304], [3.753, 8.69, 8.982], [2.854, 9.98, 9.379], [9.89, 0.076, 7.728], [8.094, 3.088, 12.413], [4.842, 1.368, 12.544], [0.75, 8.021, 7.744], [7.137, 7.108, 13.077], [1.16, 8.026, 11.038], [2.434, 0.303, 8.04], [7.107, 8.856, 10.508], [7.542, 8.02, 11.816], [1.998, 3.461, 10.512], [3.218, 4.248, 9.851], [5.025, 7.752, 8.565], [9.002, 6.321, 5.336], [5.994, 1.91, 10.267], [10.246, 2.674, 7.878], [9.026, 1.904, 11.791], [6.013, 2.256, 8.712], [0.276, 8.596, 12.309], [3.163, 4.462, 7.117], [10.519, 2.711, 9.464], [0.472, 4.098, 10.253], [6.138, 10.024, 10.991], [3.552, 1.296, 5.796], [1.809, 5.321, 6.815], [1.346, 2.971, 14.484], [9.44, 5.14, 6.364], [1.423, 5.681, 8.368], [2.34, 0.419, 6.431], [8.178, 4.288, 13.531], [8.935, 7.883, 5.696], [7.305, 10.165, 7.282], [1.592, 9.404, 10.218], [6.975, 3.893, 14.554], [4.047, 4.688, 8.509], [1.264, 8.144, 6.195], [5.156, 1.198, 7.814], [0.493, 4.634, 6.095], [6.226, 7.828, 9.622], [5.132, 0.771, 11.083], [9.23, 2.085, 10.21], [9.471, 5.82, 7.842], [0.996, 1.225, 6.025], [10.416, 8.448, 5.292], [2.414, 7.186, 11.549], [2.024, 6.709, 5.949], [6.22, 2.295, 5.686], [6.49, 9.203, 6.234], [7.465, 2.416, 8.003], [5.609, 8.139, 7.089], [0.085, 7.188, 10.076], [2.268, 9.375, 5.908], [1.496, 2.049, 9.795], [5.518, 10.246, 5.499], [4.396, 5.138, 23.536], [0.172, 5.35, 19.904], [6.881, 10.386, 21.769], [8.356, 3.387, 23.156], [7.019, 10.201, 19.322], [2.102, 3.602, 16.887], [10.088, 4.118, 17.166], [1.631, 3.383, 21.77], [4.399, 8.635, 23.533], [6.878, 3.388, 21.773], [9.603, 3.395, 21.568], [4.399, 1.636, 23.533], [8.428, 9.169, 16.948], [5.766, 5.138, 22.063], [4.356, 10.389, 21.576], [2.618, 5.469, 15.126], [5.882, 5.032, 19.846], [1.631, 6.883, 21.772], [1.956, 1.631, 23.583], [9.651, 1.639, 23.522], [6.426, 7.221, 18.147], [0.518, 5.134, 22.055], [9.748, 7.34, 17.912], [7.21, 8.638, 23.584], [1.956, 5.131, 23.585], [1.026, 2.637, 19.068], [5.148, 9.017, 15.541], [6.092, 1.478, 19.944], [0.762, 4.526, 15.495], [0.521, 8.633, 22.053], [4.352, 6.889, 21.578], [8.897, 0.624, 19.035], [3.313, 5.442, 19.207], [0.246, 6.563, 15.095], [4.057, 4.167, 16.275], [3.328, 8.124, 18.391], [7.709, 0.325, 15.858], [0.521, 1.633, 22.052], [7.212, 1.636, 23.583], [5.352, 8.853, 19.916], [1.523, 6.116, 17.372], [10.101, 9.426, 18.522], [5.931, 3.213, 18.931], [1.956, 8.635, 23.584], [9.424, 4.247, 14.552], [6.88, 6.886, 21.774], [1.634, 10.384, 21.767], [3.144, 9.444, 19.944], [9.429, 9.94, 14.79], [7.967, 5.714, 12.836], [9.649, 5.139, 23.529], [1.485, 4.59, 18.773], [9.651, 8.635, 23.524], [8.357, 6.885, 23.157], [4.351, 3.392, 21.578], [9.604, 6.888, 21.568], [7.209, 5.136, 23.586], [3.102, 3.382, 23.162], [8.357, 10.385, 23.154], [5.768, 1.636, 22.062], [9.607, 10.387, 21.568], [3.103, 10.383, 23.16], [7.916, 3.291, 18.433], [2.391, 1.603, 17.552], [0.503, 0.689, 17.516], [10.376, 10.276, 13.134], [3.103, 6.883, 23.162], [5.769, 8.637, 22.061], [9.705, 2.205, 18.158], [4.139, 2.808, 17.971], [0.812, 8.679, 16.603], [7.955, 4.082, 16.439], [3.772, 7.419, 12.856], [6.01, 4.193, 17.062], [7.96, 6.088, 16.245], [4.488, 9.299, 12.933], [2.373, 7.367, 16.177], [9.153, 6.774, 19.686], [3.226, 0.536, 16.033], [10.506, 1.991, 12.51], [4.293, 2.99, 14.862], [8.642, 2.004, 16.297], [1.05, 8.927, 19.831], [9.319, 7.699, 15.939], [4.848, 6.682, 18.892], [1.868, 0.616, 13.388], [4.436, 6.34, 16.643], [8.465, 8.723, 19.596], [3.09, 0.521, 19.015], [6.268, 0.831, 14.66], [4.211, 10.366, 14.43], [5.79, 2.539, 13.767], [2.768, 8.305, 14.546], [6.593, 0.298, 17.524], [7.678, 7.862, 14.444], [6.004, 7.202, 15.605]]}, "run_times": ["melt and quench of 2 cells with the learned potential PET-MAD, 64 runs (168 atoms): 2,465 to 4,937 s each on 4 vCPUs (AMD EPYC, Intel Xeon).", "r²SCAN relaxation, 128 runs (168 atoms): 427 to 2,432 s each on 16 vCPUs (AMD EPYC, Intel Xeon).", "HSE06 single point, 4 runs (168 atoms): 837 to 1,033 s each on 16 vCPUs (AMD EPYC)."]}